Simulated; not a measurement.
{"material": "amorphous SiO₂/largely crystalline HfO₂ with an oxide layer of 50% Po and 50% Th", "family": "dipole layers between amorphous silica and largely crystalline hafnia", "design": {"dopant": "Th", "codopant": "Po", "share": 50}, "added_cations_1e14_per_cm2": {"Po": 3.63, "Th": 3.63}, "method": "Learned potentials made this structure. NEP89 quenched the two films, and PET-MAD relaxed them, and then, with every mass set to 25 u, melted the middle of the stack at 5000 K, held it at 3200 K for 4.5 ps, cooled it to 1400 K in 9 ps and then to 100 K, and relaxed it. r²SCAN at 500 eV (PAW, Γ point, dipole correction) then relaxed it for up to 12 steps, towards 0.12 eV/Å. Atoms tagged 0 stayed where the potentials put them, and those tagged 2 moved as one body. The undoped stacks' and crystalline oxides' values were calculated beforehand in the DFT code, with the same PAW files. A threshold shift is the vacuum step of a blank, which is the same stack with a layer of HfO₂, less this stack's.", "check_against_measurements": "This method missed its check: for six elements, differences between mean shifts were 0.32 V off, where 0.25 was allowed and predicting no change gives 0.44. That supports a large change's direction, and not its size. The other quantities are unchecked. No measured shift was compared for Po. No measured shift was compared for Th.", "limits": "There is no silicon channel, gate metal or fixed charge, and the layer was put at the interface by hand. The potentials have no explicit long-range electrostatics. PET-MAD's energies favour large dipoles more than r²SCAN's do, so it probably exaggerates differences between layers. The slab's free faces can set its gap. The melt's height is fixed by an assumed volume for each oxide, which the added thickness mostly repeats.", "note": "This is one small glass. Its step scatters from glass to glass by 0.6 to 1.2 V, depending on the layer, so only the mean of many is a prediction. A state's shares are as the DFT code divides it among the atoms, and another division would give other shares.", "zero_of_the_shifts": "The blank only adds HfO₂ to HfO₂, which should shift nothing, yet its vacuum step lies 0.26 ± 0.05 V from that of the stack with no layer, for an unknown cause. So the zero of these shifts is unsure by about that much, and those from the blank were mostly more negative than the measured ones.", "threshold_shift_of_all_cells_V": {"mean": -0.834, "standard_error": 0.07, "cells": 127, "mean_from_the_stack_with_no_layer": -0.569}, "r2SCAN": {"vacuum_step_hafnia_less_silica_eV": -0.27, "slab_gap_eV": 2.727, "highest_filled_state_shares": {"O": 0.94, "Si": 0.0, "Hf": 0.05, "Th": 0.0, "Po": 0.0}, "lowest_empty_state_shares": {"O": 0.46, "Si": 0.01, "Hf": 0.01, "Th": 0.02, "Po": 0.49}, "threshold_shift_V": -1.099, "largest_force_left_eV_per_angstrom": 0.122, "dopants": {"Po": {"effective_coordination_number": 3.72, "oxygen_bond_angstrom": 2.09, "share_of_its_oxygens_on_Si": 0.41, "share_of_its_oxygens_on_Hf": 0.47}, "Th": {"effective_coordination_number": 5.04, "oxygen_bond_angstrom": 2.31, "share_of_its_oxygens_on_Si": 0.15, "share_of_its_oxygens_on_Hf": 0.7}}, "Si_O_Si_bridges": 42, "oxygens_on_one_Si": 12, "O_O_bonds": 0}, "structure_from_the_learned_potentials": {"cell_angstrom": [10.5, 10.5, 30.0], "elements": "O O Si O O O O Si Si O O Si O O O Si O O Si Si Si O O Si O O O Si O O Si Si O O O O O Si Si O O O Si Si O O Si O O Si O O O O O O O O O Si O Si Si O O O O Si Si O O Si Hf O O O Hf Hf O O O Hf O Hf O Hf Hf O O Hf Hf O O O O Hf O O O O Hf Hf O Hf Hf O O O O O O O O O Hf Hf Hf Hf O O O O O Hf O O Hf O O O O Hf O O O Hf Hf O O O Hf O O O O O O Th O O O Th O Po Po O O O Po O O O Th O Th O Po O", "tags": "100010111010110001101101111100110011101101010001000101011110010100001000112212121111212222222122211212122112112211121222122111111112122211221221111111111111111111111111", "positions_angstrom": [[9.945, 1.478, 11.482], [0.514, 7.755, 8.164], [7.578, 5.099, 6.203], [5.448, 2.96, 7.557], [0.802, 2.48, 9.51], [6.96, 9.418, 5.986], [1.695, 8.488, 11.1], [9.87, 5.601, 11.416], [2.283, 1.946, 9.975], [1.35, 4.02, 5.618], [5.682, 0.111, 12.451], [0.034, 3.964, 6.603], [0.101, 4.133, 11.538], [8.11, 0.372, 12.819], [3.249, 5.728, 5.849], [6.077, 6.374, 8.457], [7.47, 6.648, 5.629], [9.876, 6.202, 9.909], [10.078, 2.876, 10.562], [3.808, 7.034, 6.613], [3.412, 0.454, 14.681], [8.683, 3.437, 10.024], [5.039, 7.69, 5.784], [9.257, 10.497, 11.742], [1.863, 0.546, 15.232], [8.482, 9.84, 10.456], [2.648, 3.23, 10.905], [3.028, 4.785, 10.439], [6.71, 7.757, 7.89], [0.316, 5.029, 7.794], [7.888, 0.498, 9.429], [2.528, 9.643, 10.311], [4.504, 6.445, 7.987], [2.979, 3.756, 7.69], [8.363, 5.521, 12.072], [2.012, 0.602, 10.804], [5.546, 4.059, 15.764], [4.164, 3.02, 8.514], [0.772, 8.189, 12.423], [0.065, 6.335, 15.455], [4.05, 3.232, 5.366], [1.969, 5.72, 9.574], [5.555, 2.891, 5.951], [1.49, 7.083, 15.166], [9.461, 0.794, 8.797], [3.743, 1.508, 8.922], [9.966, 0.881, 7.267], [7.081, 1.414, 10.546], [0.534, 10.145, 6.955], [2.902, 4.169, 6.099], [2.411, 9.718, 8.694], [6.309, 6.205, 10.059], [6.595, 4.036, 5.439], [4.155, 1.894, 14.823], [0.008, 2.388, 6.991], [6.142, 0.028, 19.593], [0.09, 6.737, 12.3], [3.414, 5.608, 11.737], [4.068, 9.517, 10.734], [0.559, 6.25, 8.805], [9.084, 4.483, 6.037], [6.843, 1.157, 12.14], [1.488, 8.949, 7.608], [4.414, 4.212, 9.642], [8.576, 0.774, 6.457], [6.12, 1.372, 5.776], [6.996, 5.216, 7.738], [7.029, 0.372, 6.712], [4.423, 9.644, 12.313], [2.605, 8.134, 6.723], [6.599, 0.377, 8.336], [6.583, 7.89, 6.265], [9.9, 1.084, 17.382], [0.31, 5.262, 20.199], [6.627, 5.537, 24.626], [1.708, 0.289, 22.82], [4.233, 3.789, 20.554], [2.819, 9.036, 23.102], [2.025, 8.008, 16.413], [9.485, 3.787, 22.621], [8.384, 5.675, 20.959], [4.177, 6.369, 13.416], [0.868, 0.571, 18.791], [1.98, 5.656, 19.021], [4.185, 2.039, 24.59], [1.227, 9.082, 18.154], [0.232, 0.285, 24.207], [4.238, 0.29, 22.626], [9.433, 2.038, 24.581], [2.822, 2.038, 23.111], [8.069, 5.536, 23.098], [9.432, 5.541, 24.577], [6.628, 9.032, 24.626], [3.017, 2.159, 20.996], [1.376, 2.037, 24.634], [5.484, 0.283, 24.211], [4.235, 3.786, 22.627], [3.271, 9.786, 18.091], [5.918, 5.326, 13.0], [6.954, 3.784, 22.819], [4.373, 7.17, 20.524], [5.482, 7.284, 24.204], [6.419, 9.013, 17.229], [5.483, 3.785, 24.212], [8.071, 2.036, 23.104], [2.991, 5.552, 20.954], [8.211, 3.792, 15.188], [1.705, 3.787, 22.821], [7.603, 5.692, 17.221], [5.295, 6.881, 15.147], [9.482, 7.285, 22.615], [6.955, 0.285, 22.817], [3.541, 4.079, 18.681], [7.724, 3.855, 19.234], [7.139, 1.874, 19.192], [0.23, 3.786, 24.21], [10.034, 0.356, 20.564], [2.819, 5.538, 23.104], [1.375, 5.539, 24.628], [9.487, 0.29, 22.619], [10.234, 9.628, 17.05], [4.233, 7.284, 22.62], [6.628, 2.033, 24.63], [7.425, 9.077, 18.998], [3.378, 8.94, 20.965], [8.703, 0.305, 18.972], [9.62, 3.605, 20.434], [0.303, 2.128, 20.93], [3.437, 7.037, 18.791], [5.534, 5.362, 20.393], [6.092, 7.692, 19.666], [0.23, 7.286, 24.202], [8.44, 9.009, 20.944], [1.702, 7.287, 22.81], [4.185, 9.034, 24.576], [8.069, 9.035, 23.096], [7.204, 5.798, 19.312], [0.694, 7.203, 18.749], [6.953, 7.286, 22.809], [1.377, 9.033, 24.626], [9.879, 7.321, 20.453], [9.434, 9.037, 24.572], [4.183, 5.539, 24.582], [8.245, 1.933, 20.927], [10.253, 9.464, 12.441], [4.593, 8.174, 12.87], [7.847, 1.761, 17.213], [6.778, 2.059, 15.35], [1.475, 8.142, 13.861], [6.67, 2.536, 12.937], [9.298, 0.874, 15.213], [7.089, 5.76, 15.085], [5.18, 2.006, 17.441], [0.378, 1.658, 14.316], [3.83, 3.287, 16.679], [9.974, 2.976, 18.461], [5.479, 2.357, 20.184], [3.263, 10.447, 13.142], [6.808, 4.503, 11.197], [0.421, 2.664, 16.053], [1.484, 4.868, 17.317], [4.399, 9.927, 15.449], [9.904, 4.668, 16.876], [8.586, 7.348, 18.932], [3.975, 0.401, 20.062], [0.495, 9.067, 20.332], [4.431, 8.441, 16.866], [2.669, 6.041, 14.69]]}, "structure_after_r2SCAN": {"cell_angstrom": [10.5, 10.5, 30.0], "elements": "O O Si O O O O Si Si O O Si O O O Si O O Si Si Si O O Si O O O Si O O Si Si O O O O O Si Si O O O Si Si O O Si O O Si O O O O O O O O O Si O Si Si O O O O Si Si O O Si Hf O O O Hf Hf O O O Hf O Hf O Hf Hf O O Hf Hf O O O O Hf O O O O Hf Hf O Hf Hf O O O O O O O O O Hf Hf Hf Hf O O O O O Hf O O Hf O O O O Hf O O O Hf Hf O O O Hf O O O O O O Th O O O Th O Po Po O O O Po O O O Th O Th O Po O", "tags": "100010111010110001101101111100110011101101010001000101011110010100001000112212121111212222222122211212122112112211121222122111111112122211221221111111111111111111111111", "positions_angstrom": [[10.012, 1.465, 11.525], [0.514, 7.755, 8.164], [7.578, 5.099, 6.203], [5.448, 2.96, 7.557], [0.89, 2.41, 9.536], [6.96, 9.418, 5.986], [1.631, 8.499, 11.028], [9.997, 5.568, 11.443], [2.375, 1.932, 10.022], [1.35, 4.02, 5.618], [5.688, 0.332, 12.041], [0.034, 3.964, 6.603], [0.24, 4.106, 11.574], [8.083, 0.459, 12.845], [3.249, 5.728, 5.849], [6.077, 6.374, 8.457], [7.47, 6.648, 5.629], [9.928, 6.207, 9.951], [10.188, 2.862, 10.589], [3.808, 7.034, 6.613], [4.007, 0.436, 14.612], [8.862, 3.507, 9.999], [5.039, 7.69, 5.784], [9.264, 10.512, 11.803], [2.514, 0.602, 15.33], [8.44, 9.895, 10.511], [2.727, 3.248, 10.921], [3.098, 4.82, 10.425], [6.71, 7.757, 7.89], [0.316, 5.029, 7.794], [7.913, 0.511, 9.412], [2.546, 9.615, 10.303], [4.504, 6.445, 7.987], [2.979, 3.756, 7.69], [8.487, 5.465, 12.065], [2.151, 0.591, 10.879], [6.137, 4.014, 15.602], [4.164, 3.02, 8.514], [0.812, 8.194, 12.412], [0.556, 6.443, 15.436], [4.05, 3.232, 5.366], [1.984, 5.709, 9.565], [5.555, 2.891, 5.951], [1.944, 7.195, 15.043], [9.461, 0.794, 8.797], [3.743, 1.508, 8.922], [9.966, 0.881, 7.267], [7.242, 1.588, 10.438], [0.534, 10.145, 6.955], [2.902, 4.169, 6.099], [2.411, 9.718, 8.694], [6.344, 6.215, 10.042], [6.595, 4.036, 5.439], [4.674, 1.905, 14.554], [0.008, 2.388, 6.991], [7.236, 0.16, 19.268], [0.19, 6.706, 12.352], [3.582, 5.704, 11.639], [4.08, 9.376, 10.658], [0.559, 6.25, 8.805], [9.084, 4.483, 6.037], [6.923, 1.31, 12.012], [1.488, 8.949, 7.608], [4.462, 4.205, 9.618], [8.576, 0.774, 6.457], [6.12, 1.372, 5.776], [6.996, 5.216, 7.738], [7.029, 0.372, 6.712], [4.624, 9.65, 12.159], [2.605, 8.134, 6.723], [6.599, 0.377, 8.336], [6.583, 7.89, 6.265], [10.809, 1.049, 17.072], [1.345, 5.325, 19.971], [7.712, 5.626, 24.327], [2.793, 0.378, 22.521], [5.227, 3.893, 20.25], [3.904, 9.125, 22.803], [2.734, 8.1, 16.15], [10.57, 3.876, 22.323], [9.4, 5.774, 20.668], [4.55, 6.459, 13.252], [1.828, 0.644, 18.387], [2.916, 5.71, 18.71], [5.27, 2.128, 24.292], [2.133, 9.144, 17.891], [1.318, 0.374, 23.908], [5.323, 0.378, 22.327], [10.519, 2.127, 24.283], [3.907, 2.128, 22.812], [9.154, 5.625, 22.799], [10.517, 5.63, 24.279], [7.714, 9.121, 24.328], [4.108, 2.232, 20.686], [2.461, 2.126, 24.335], [6.569, 0.372, 23.912], [5.321, 3.875, 22.328], [4.204, 9.795, 17.864], [6.11, 5.257, 12.842], [8.04, 3.873, 22.52], [5.363, 7.265, 20.205], [6.568, 7.373, 23.906], [7.299, 9.116, 16.923], [6.568, 3.874, 23.913], [9.156, 2.125, 22.805], [4.007, 5.646, 20.638], [8.738, 3.765, 14.959], [2.791, 3.876, 22.522], [8.227, 5.807, 16.919], [5.759, 6.838, 14.949], [10.568, 7.374, 22.316], [8.04, 0.374, 22.518], [4.434, 4.147, 18.377], [8.851, 4.033, 18.829], [8.261, 2.013, 18.952], [1.316, 3.876, 23.911], [11.083, 0.456, 20.274], [3.904, 5.627, 22.806], [2.46, 5.628, 24.329], [10.572, 0.379, 22.32], [10.921, 9.544, 16.97], [5.318, 7.373, 22.322], [7.713, 2.122, 24.332], [8.478, 9.16, 18.625], [4.44, 9.034, 20.649], [9.7, 0.421, 18.733], [10.714, 3.676, 20.178], [1.406, 2.206, 20.615], [4.458, 7.054, 18.432], [6.534, 5.463, 20.11], [7.075, 7.833, 19.332], [1.315, 7.375, 23.903], [9.459, 9.062, 20.602], [2.787, 7.376, 22.511], [5.27, 9.123, 24.278], [9.154, 9.124, 22.798], [8.162, 5.923, 19.037], [1.702, 7.297, 18.57], [8.038, 7.375, 22.51], [2.462, 9.122, 24.328], [10.854, 7.409, 20.181], [10.52, 9.126, 24.273], [5.269, 5.628, 24.283], [9.321, 2.078, 20.666], [10.208, 9.402, 12.448], [5.103, 8.247, 12.702], [8.677, 1.769, 16.92], [7.382, 2.0, 15.208], [1.663, 8.249, 13.758], [6.879, 2.707, 12.769], [10.145, 0.747, 14.871], [7.584, 5.688, 14.824], [5.742, 1.87, 17.116], [1.191, 1.565, 14.041], [4.443, 3.234, 16.456], [10.868, 2.868, 18.191], [6.528, 2.539, 19.736], [3.523, 10.346, 13.15], [6.951, 4.497, 11.107], [1.073, 2.808, 15.579], [2.174, 4.874, 17.115], [5.153, 9.963, 15.192], [10.539, 4.61, 16.675], [9.579, 7.381, 18.607], [5.086, 0.492, 19.724], [1.515, 9.187, 20.058], [5.344, 8.477, 16.644], [3.023, 6.127, 14.439]]}, "run_times": ["melt and quench of 2 cells with the learned potential PET-MAD, 64 runs (168 atoms): 4,283 to 6,099 s each on 4 vCPUs (AMD EPYC).", "r²SCAN relaxation, 128 runs (168 atoms): 510 to 3,477 s each on 16 vCPUs (AMD EPYC, Intel Xeon).", "HSE06 single point, 4 runs (168 atoms): 760 to 1,526 s each on 16 vCPUs (AMD EPYC, Intel Xeon)."]}